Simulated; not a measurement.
{"formula": "Ti3Cu3O", "space_group": "Fd-3m", "property": "dilute substitutional solute", "of": {"solute": "As"}, "method": {"name": "r²SCAN supercell, relaxed in a fixed cell and corrected for its strain", "program": "dft", "known_error": "In pure non-magnetic metals, plain r²SCAN missed 22 measured heats of solution by 0.13 eV on average and up to 0.5, 32 changes of volume by 0.6 Å³ and up to 3.8, with transition metals' the worst, and 18 bindings with a vacancy by 0.07 eV and up to 0.2, and all three heats at saturation were 0.3 to 0.7 eV too high; no compound was checked; no magnet was checked in this functional."}, "notes": ["One atom of As took the place of one of Cu or Ti or O in a ferromagnetic supercell of 112 atoms that repeats every 11.2 Å, and the atoms were relaxed in the fixed cell. Each of four unlike sites was calculated.", "An element's sites are numbered in the order in which the structure lists them.", "The remaining notes are on the crystal's structure and ground state.", "r²SCAN binds monovalent Cu in oxides too weakly against divalent Cu and the metal, by about 0.1 eV for each Cu atom in our test against measurement. So it makes Cu₂O unstable against CuO and Cu, though the real one is stable."], "caution": "The crystal's structure or ground state is in some doubt; see the notes after the results.", "values": {"replaces": "Cu", "site": ["Cu", "32e", 0.2087, 0.2087, 0.2087], "heat_of_solution_from_its_element_eV": -1.24, "chemical_potential_of_the_replaced_atom_for_that_heat_from_its_element_eV": -0.02, "heat_of_solution_at_saturation_eV": 0.82, "change_of_volume_Å3_per_solute_atom": 1.6}, "structure": {"origin_choice": 2, "cell": {"a": 11.167}, "sites": [["Ti", "48f", 0.4389, 0.125, 0.125], ["Cu", "16c", 0, 0, 0], ["Cu", "32e", 0.2087, 0.2087, 0.2087], ["O", "16d", 0.5, 0.5, 0.5]], "relaxed_in": "r²SCAN", "starting_structure": "a measured one from the Crystallography Open Database"}, "ground_state": {"method": "r²SCAN", "program": "dft", "energy_above_hull_meV_per_atom": 5, "magnetic_order": "ferromagnetic"}, "notes_on_the_results": {"notes": ["Its heat of solution on Cu2 is −1.24 eV, counted from black As (space group Cmce, not its usual form), so dissolving it gives off heat. That is for the growth of the host that favours the solute most, with a chemical potential, counted from the element at 0 K, of −0.02 eV for Cu, in equilibrium with solid TiCu₄ from the Materials Project, solid TiO from the Materials Project and solid Ti₄Cu₂O from the Materials Project. The heat would be −1.15 eV on Cu1, 0.68 eV on Ti and 0.97 eV on O, in the growth that favours each. At saturation the heat on Cu2 is 0.82 eV, with chemical potentials, counted from the elements at 0 K, of −2.05 eV for As and −0.02 eV for Cu, in equilibrium with solid TiCu₄ from the Materials Project, solid TiO from the Materials Project, solid Ti₄Cu₂O from the Materials Project and solid Ti₁₂As₇ from our own calculations. That heat depends on how stable solid Ti₁₂As₇ really is, for which only a predicted structure was used. The higher the heat at saturation, the less dissolves.", "With the As on Cu2, relaxing moves the nearest atoms: 6 Cu by 0.03 Å outwards on average; 6 Ti by 0.02 Å outwards on average. The As ends 0.02 Å off the site, and as nearest neighbours has 6 Cu at 2.44 to 2.72 Å and 6 Ti at 2.66 to 2.89 Å. By the cell's stress and the host's bulk modulus, each atom of As would swell the crystal by 1.6 Å³, or 13% of a mean atom's volume. The As has next to no moment. It changes the crystal's net moment by −0.83 μB.", "On Cu1 the As would change the volume by +1.8 Å³, and has 6 Cu at 2.45 Å and 6 Ti at 2.90 Å. On Ti it would change the volume by +2.9 Å³, ends 0.68 Å off the site, and has 6 Cu at 2.42 to 2.64 Å, 2 O at 2.71 Å and 4 Ti at 2.83 Å. On O it would change the volume by +17.1 Å³, and has 6 Ti at 2.36 Å.", "No site between the atoms was calculated. Each cell was relaxed again after the As had been pushed 0.3 Å off its place, so that no symmetry could hold it. That gained no more than 0.02 eV. A lower form may still have been missed. Zero-point motion and the entropy of vibrations are left out.", "The remaining notes are on the crystal's structure and ground state.", "DFT often gives a metal weak moments that the real one lacks, so this one's may not be real."]}, "run_times": {"this_property": ["Choice of a supercell, 2 runs: 1 s each on 16 vCPUs (AMD EPYC).", "r²SCAN single point (28 atoms, 432 k-points, spin-polarised): 24 s on 16 vCPUs (AMD EPYC).", "r²SCAN single point, 6 runs (spin-polarised): from 27 s (28 atoms, 432 k-points) to 14 min (112 atoms, 108 k-points) on 16 vCPUs (AMD EPYC), summing to 37 min.", "r²SCAN relaxation in a fixed cell, 12 runs (112 atoms, 3×3×3 k-mesh, spin-polarised): from 2.1 min (4 steps) to 15 min (6 steps) on 16 vCPUs (AMD EPYC), summing to 84 min.", "Together these used 32 vCPU-hours.", "Its runs, timed or not, include those on the perfect crystal, but not any shared ones behind its elements' energies and its competing phases."]}}